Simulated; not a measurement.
{"formula": "BiSbS3", "space_group": "Pnma", "property": "barrier to an atom's migration", "of": {"atom": "S", "mechanism": "interstitial", "path": "the easiest"}, "method": {"name": "HSE06 in a supercell, on paths from nudged elastic bands in the learned potential PET-MAD", "program": "The DFT code, with UPET 0.3.1 and ASE 3.30 for the paths", "known_error": "In our tests on 21 barriers of charged defects in insulators, nearly all of them vacancies, HSE06 missed the measured one by 0.16 eV on average and was too low in 17, where r²SCAN missed by 0.13 eV; none of those defects was neutral."}, "notes": ["The barrier is the least energy, above the lowest form of one isolated interstitial, at which the hops that were found join into an endless path. The energy to make the interstitial, its binding to other defects, and zero-point motion are left out.", "The supercell has 60 atoms and repeats every 11.1 Å, with the crystal's lattice held. The supercell is neutral, but its interstitial may pass charge to the crystal's bands, and a real one may be charged. The lattice is r²SCAN+rVV10's, and HSE06's own could give another barrier. Nothing is added to HSE06 for the dispersion forces that the ground state's method has.", "The potential's own figures, the hops' lengths and the size corrections come from structures that the learned potential PET-MAD relaxed and DFT didn't. The potential was trained on r²SCAN.", "Each energy has its own size correction, for the strain between the defect and its periodic copies, which the potential finds in a cell of 240 atoms.", "HSE06 samples the supercell's whole zone with one special k-point.", "An element's sites are numbered in the order in which the structure lists them.", "The search follows a limited number of forms and hops, and can miss a lower path.", "Fixed settings of the search for hops, unless a run says otherwise: BFGS relaxes the defect's forms to 0.015 eV/Å or for 150 steps, whichever comes first. Each hop is first relaxed halfway along, in up to 5 of the roomiest ways past the atoms in between. Only hops that may bear on a barrier, and a few more, get a band, by one of those ways. Another way gets one only if its middle lies below that band's top, so a lower way can be missed. A band starts with 5 to 9 images between its ends, and has springs of 1 eV/Å² and the improved tangent. FIRE moves it to 0.3 eV/Å or for 25 steps, and then, with its top image climbing and looser limits for the others, to 0.04 eV/Å or for 80 steps. A band that passes a resting place is split there. A top image that hasn't settled is then moved on its own, by BFGS. A hop is given up if its ends relax to other places, if over 0.12 eV/Å is left on its top image, or if an atom jumps over 2.2 Å between images. In a larger cell BFGS relaxes each form and saddle to 0.01 eV/Å or for 110 steps, with a saddle kept from moving along its unstable mode, or along its band if none is found. It counts as lost there if its fastest atom's distance to one of its 4 nearest neighbours changes by over 0.3 Å. Any band still running 120 minutes into the search is stopped, and so is any relaxation at 180 minutes.", "Fixed settings of the denser bands in PET-MAD: up to 12 hops that still have no saddle, and may decide the easiest path or the barrier that was asked for, get such bands from two starts, and keep the lower. Those have 7 to 35 images between their ends, whatever number the run has set, and springs of 5 eV/Å². FIRE moves them whole for up to 250 steps, and only then do their top images climb, by BFGS. They are given up 220 minutes into the search, and in this potential the search's other two limits on time are 180 minutes longer than usual.", "Fixed settings of DFT's correction of a hop: it takes up to 10 quasi-Newton steps, which start from the potential's force constants and move no atom over 0.2 Å. They end once the next is predicted to change the energy by under 0.02 eV, or 0.06 after the last that is allowed, and that change is added. A saddle whose first forces reach 0.15 eV/Å (rms) is also tested by a step off it, if any step is left. HSE06 takes its own such steps after the semilocal functional's, from that one's geometry and force constants wherever it has settled the cell.", "The values leave out spin–orbit coupling.", "The remaining notes are on the crystal's structure and ground state.", "Without spin–orbit coupling, the gap in r²SCAN+rVV10 of a compound of Pb, Bi or Po can be far wider than the real one, as it is in PbTe and Bi₂Te₃.", "With spin–orbit coupling a gap in r²SCAN+rVV10 is usually too narrow, so it needn't be nearer the real one than the gap without."], "caution": "Some of these results are doubtful; see the notes after them.", "structure": {"cell": {"a": 11.317, "b": 3.932, "c": 11.14}, "sites": [["Bi", "4c", 0.0083, 0.25, 0.1695], ["Sb", "4c", 0.3481, 0.25, 0.9595], ["S", "4c", 0.0501, 0.25, 0.624], ["S", "4c", 0.2069, 0.25, 0.3097], ["S", "4c", 0.3775, 0.25, 0.56]], "relaxed_in": "r²SCAN+rVV10", "starting_structure": "a calculated one from the Materials Project"}, "values": {"barrier_eV": 0.71, "path_crosses_the_crystal": "along b", "hops_calculated_in_DFT": [{"between": "form A and form B", "atoms_move_by_Å": [1.64, 1.52], "saddle_above_the_lowest_form_eV": 0.52}, {"between": "form B and form C", "length_Å": 1.2, "saddle_above_the_lowest_form_eV": 0.71}, {"between": "form A and form A", "length_Å": 1.32, "direction": "along b", "saddle_above_the_lowest_form_eV": 0.74}, {"between": "form A and form A", "atoms_move_by_Å": [2.74, 1.52], "saddle_above_the_lowest_form_eV": 0.74}, {"between": "form A and form A", "atoms_move_in_step": false, "atoms_move_by_Å": [2.74, 2.74], "saddle_above_the_lowest_form_eV": 0.74}, {"between": "form A and form C", "length_Å": 1.73, "saddle_above_the_lowest_form_eV": 0.77}], "neighbours_of_the_moving_atom": {"at_the_limiting_saddle": "1 Bi at 2.66 Å, 2 Sb at 3.23 to 3.63 Å and 2 S at 2.22 to 2.40 Å", "nearest_other_atom_there": "S at 3.29 Å", "nearest_Bi_there_had_they_not_moved": "2.46 Å"}, "size_correction_in_the_barrier_eV": 0.05, "by_the_learned_potential_alone": {"barrier_eV": 0.55, "energies_along_the_limiting_hop_without_size_correction_eV": [0.27, 0.32, 0.51, 0.45, 0.37, 0.32, 0.3], "limiting_hop_bows_by_Å": 0.2}}, "ground_state": {"method": "r²SCAN+rVV10", "program": "dft", "energy_above_hull_meV_per_atom": 2, "magnetic_order": "none"}, "notes_on_the_results": {"notes": ["As the potential relaxes it, without DFT, the interstitial can rest in several forms. Form A is at (0.22, 0.08, 0.81), with 1 Sb at 2.55 Å, 1 Bi at 3.00 Å and 1 S at 2.04 Å. Form B, which is 0.28 eV higher, is at (0.31, 0.02, 0.25), with 1 Bi at 2.71 Å, 1 S at 2.05 Å and 1 more S at 2.67 Å. Form C, which is 0.32 eV higher, is at (0.12, 0.20, 0.72), with 2 Bi at 2.75 to 2.86 Å and 1 S at 2.02 Å. Form D, which is 0.35 eV higher, is a pair of S atoms 2.02 Å apart, in place of one on a site of S3.", "The path also needs 2 other kinds of hop, with lower saddles, which this calculation left to the potential.", "For comparison, r²SCAN+rVV10 by the DFT code puts the limiting saddle 0.67 eV above the same form of the interstitial, with the same correction for the cell's size, where HSE06 has 0.71.", "The interstitial and the saddle were both started with a spin, and ended with none.", "On the interstitial as r²SCAN+rVV10 had relaxed it, HSE06 found forces of 0.19 eV/Å (rms), and took 1 step, which moved atoms by up to 0.08 Å. On the saddle as r²SCAN+rVV10 had relaxed it, HSE06 found forces of 0.19 eV/Å (rms), and took 1 step, which moved atoms by up to 0.07 Å.", "Of 40 candidate hops, the potential has a finished band for 17. The search dropped 4 of the 40 beforehand, for lying over about 5 eV halfway or for sliding to another resting place. With no correction for the cell's size, it has the limiting hop's top at 0.51 eV. The lowest hops that this calculation left to the potential are one from form A to form A, in which 2 atoms move together, by 1.52 and 1.52 Å, with its top at 0.18 eV; one from form A to form B, of 0.85 Å, at 0.38 eV; one from form B to form B, of 1.83 Å along b, at 0.50 eV. Those with no finished band include one from form B to form D, in which 2 atoms move, by 3.09 and 1.14 Å, whose roughly relaxed middle lies at 0.76 eV.", "For such a defect a potential can be much farther from DFT than for a simple ion in a salt. To the potential this lattice is squeezed, with a mean pressure of 1.0 GPa, which can shift its own values.", "In the supercell the potential has 0.51 eV for the saddle that limits its own easiest path, and on the same structures, with no atom moved, a second potential, PET-OMat, has 0.50 eV."]}, "run_times": {"this_property": ["HSE06 single point, 23 runs: from 36 s (20 atoms, 12 k-points) to 4.6 min (61 atoms, 1 k-point, spin-polarised) on 16 vCPUs, summing to 55 min.", "The learned potential PET-MAD, relaxations and nudged elastic bands for an interstitial's hops, then single points of the smaller cell in PET-OMat (61 atoms, at least 17 paths, minima and saddles relaxed again with 241 atoms): 2.6 h on 16 vCPUs (AMD EPYC).", "The learned potential PET-MAD, finite-difference Hessian to precondition DFT's steps, 7 runs (61 atoms): 36 to 50 s each on 4 vCPUs (Intel Xeon), summing to 4.7 min.", "r²SCAN+rVV10 single point, 14 runs (61 atoms, 1 k-point, spin-polarised): 13 to 33 s each on 16 vCPUs (Intel Xeon), summing to 4.6 min.", "Together these used 58 vCPU-hours."]}}